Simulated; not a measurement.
{"formula": "C11H12CuMoN2O9P2", "space_group": "P-1", "property": "magnetic ground state among collinear orders", "method": {"name": "r²SCAN+rVV10", "program": "dft", "known_error": "On insulators without a U in our tests, it told rightly whether a magnet has a net moment or is an antiferromagnet in 124 of 135, missed measured ordered moments by 0.4 μB on average, and gave an order to 9 of 22 that really have none. Its competing phases and elements may have used any of our builds. Put on one zero, their energies agreed within 0.13 meV per atom in nine of ten, but about one magnetic run in fifty ended in another state."}, "notes": ["The moments are spins alone, and a site's is that within a sphere whose radius is about 0.4 of its atom's shortest bond.", "A label such as N1 counts that element's sites, in the structure's order.", "r²SCAN binds monovalent Cu in oxides too weakly against divalent Cu and the metal, by about 0.1 eV for each Cu atom in our test against measurement. So it makes Cu₂O unstable against CuO and Cu, though the real one is stable.", "This is the lowest state found from 17 collinear starts.", "Without a U, the gap in r²SCAN+rVV10 of a compound with moments on an open d shell can be several times too narrow."], "caution": "Some of these results are doubtful; see the notes after them.", "structure": {"cell": {"a": 8, "b": 8.622, "c": 11.779, "alpha": 82.06, "beta": 76.99, "gamma": 75.06}, "sites": [["N", "2i", 0.1912, 0.3511, 0.4697], ["N", "2i", 0.3039, 0.5926, 0.3505], ["H", "2i", 0.0423, 0.3693, 0.0047], ["H", "2i", 0.0661, 0.0767, 0.6809], ["H", "2i", 0.116, 0.1444, 0.4612], ["H", "2i", 0.1194, 0.2639, 0.803], ["H", "2i", 0.1426, 0.887, 0.0798], ["H", "2i", 0.1753, 0.6941, 0.0869], ["H", "2i", 0.2152, 0.1988, 0.9683], ["H", "2i", 0.2157, 0.5113, 0.7088], ["H", "2i", 0.2978, 0.7128, 0.6115], ["H", "2i", 0.3808, 0.7028, 0.1875], ["H", "2i", 0.4077, 0.932, 0.482], ["H", "2i", 0.4495, 0.9292, 0.2643], ["Cu", "2i", 0.2382, 0.4095, 0.2996], ["Mo", "2i", 0.3281, 0.7715, 0.8629], ["C", "2i", 0.1116, 0.1831, 0.6407], ["C", "2i", 0.1378, 0.2192, 0.5206], ["C", "2i", 0.1395, 0.2895, 0.7091], ["C", "2i", 0.1581, 0.2884, 0.0321], ["C", "2i", 0.1938, 0.4273, 0.6564], ["C", "2i", 0.2203, 0.4544, 0.5351], ["C", "2i", 0.2817, 0.5922, 0.4677], ["C", "2i", 0.3172, 0.7138, 0.5176], ["C", "2i", 0.3635, 0.7102, 0.2805], ["C", "2i", 0.3787, 0.8365, 0.4444], ["C", "2i", 0.4025, 0.8356, 0.3243], ["P", "2i", 0.085, 0.1824, 0.1716], ["P", "2i", 0.3132, 0.405, 0.0321], ["O", "2i", 0.1231, 0.7589, 0.804], ["O", "2i", 0.1416, 0.0044, 0.1636], ["O", "2i", 0.1458, 0.2369, 0.2698], ["O", "2i", 0.148, 0.7928, 0.0349], ["O", "2i", 0.2496, 0.503, 0.1397], ["O", "2i", 0.2925, 0.9745, 0.8582], ["O", "2i", 0.3241, 0.5176, 0.921], ["O", "2i", 0.4796, 0.7218, 0.7363], ["O", "2i", 0.4893, 0.2794, 0.0373]], "relaxed_in": "r²SCAN+rVV10", "starting_structure": "a measured one from the Crystallography Open Database"}, "values": {"magnetic_order": "ferromagnetic", "kind_of_order_is_decided_in_this_method": false, "net_moment_μB_per_formula_unit": 1.0, "magnetisation_T": 0.031, "site_moments_μB": {"N1": 0.06, "N2": 0.06, "Cu": 0.68, "O3": 0.05, "O5": 0.05}}, "ground_state": {"method": "r²SCAN+rVV10", "program": "dft", "energy_above_hull_meV_per_atom": 182}, "notes_on_the_results": {"notes": ["The lowest orders that were compared lie within 1 meV per magnetic atom of each other, so in this method the crystal would order only below about 10 K, if at all, unless other pairs of spins couple more strongly.", "The magnetic order is undecided, since the lowest states are too close to rank with confidence. One of them has opposed spins and no net moment, and the values are for another."]}}